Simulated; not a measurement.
{"formula": "YMgIn", "space_group": "P-62m", "property": "Seebeck coefficient against doping and temperature", "of": {"carriers": "holes"}, "method": {"name": "Boltzmann equation at a constant relaxation time, on r²SCAN's bands with spin–orbit coupling", "program": "The DFT code and BoltzTraP2 26.3.1", "known_error": "In our tests on six undoped semimetals at 300 K, it had the wrong sign in four, and missed the measured coefficients by 9 to 177 μV/K. In later tests with the DFT code on ScAs and WSi₂, whose bands overlap by over 1 eV, it had the right signs, and missed their small coefficients by up to 7 μV/K. Our only test on a doped crystal whose bands overlap by over 0.1 eV in r²SCAN was Cu₃SbSe₄, which is really a semiconductor, and there it missed measured coefficients by up to 340 μV/K."}, "notes": ["BoltzTraP2 interpolated the bands from 624 k-points that symmetry leaves distinct, and misses further points near the edges by about 1 meV.", "Each mass is that of one parabolic band with as many holes and the same conductivity or Seebeck coefficient. Those are of the holes alone, and count the undoped crystal's own among them.", "The values without an axis are for grains of all orientations side by side.", "While one sign of carrier conducts, the coefficient depends on how the relaxation time changes with energy, and not on its length. The second set of values has scattering in proportion to the density of states, which in doped crystals missed measurements by more, nearly always falling short, and sometimes had the wrong sign. Among undoped semimetals it had the measured sign in CoSi, NbP, NbAs, TaAs and ScAs, but on r²SCAN's bands not in Fe₂VAl.", "Doping only moves the Fermi level in the static crystal's bands, which is crude at 10²¹ per cm³. Phonon drag and polarons are left out, and whether the crystal can be so doped or so heated isn't calculated."], "caution": "Some of these results are doubtful; see the notes after them.", "values": {"net_doping_per_cm3": [1e+18, 1e+19, 1e+20, 1e+21], "seebeck_coefficient_microvolt_per_K": {"300 K": [-14, -14, -13, 27], "600 K": [-24, -24, -22, 40], "900 K": [-24, -23, -19, 43]}, "seebeck_coefficient_with_scattering_by_density_of_states_microvolt_per_K": {"300 K": [11, 11, 10, -17], "600 K": [16, 16, 13, -22], "900 K": [15, 15, 12, -18]}, "seebeck_coefficient_by_axis_microvolt_per_K": {"a": {"300 K": [-2, -2, 0, 18], "600 K": [-10, -9, -5, 37], "900 K": [-15, -15, -8, 48]}, "c": {"300 K": [-22, -22, -22, 37], "600 K": [-35, -35, -35, 43], "900 K": [-31, -30, -28, 38]}}, "conductivity_over_relaxation_time_1e18_per_ohm_m_s": {"300 K": [54, 54, 52, 50], "600 K": [55, 55, 53, 54], "900 K": [57, 57, 56, 59]}, "conductivity_over_relaxation_time_by_axis_1e18_per_ohm_m_s": {"a": {"300 K": [33, 33, 33, 40], "600 K": [35, 35, 35, 42], "900 K": [39, 38, 38, 44]}, "c": {"300 K": [96, 95, 90, 71], "600 K": [94, 94, 90, 79], "900 K": [95, 95, 92, 89]}}, "undoped_seebeck_coefficient_microvolt_per_K": {"300 K": -14, "600 K": -24, "900 K": -24}, "undoped_seebeck_coefficient_with_scattering_by_density_of_states_microvolt_per_K": {"300 K": 11, "600 K": 16, "900 K": 15}, "undoped_seebeck_coefficient_by_axis_microvolt_per_K": {"a": {"300 K": -2, "600 K": -10, "900 K": -15}, "c": {"300 K": -22, "600 K": -35, "900 K": -31}}, "undoped_conductivity_over_relaxation_time_1e18_per_ohm_m_s": {"300 K": 54, "600 K": 55, "900 K": 57}, "undoped_conductivity_over_relaxation_time_by_axis_1e18_per_ohm_m_s": {"a": {"300 K": 33, "600 K": 35, "900 K": 39}, "c": {"300 K": 96, "600 K": 94, "900 K": 95}}, "undoped_carriers_of_each_sign_per_cm3": {"300 K": 3e+20, "600 K": 3.5e+20, "900 K": 4.4e+20}, "fermi_level_below_the_valence_band_top_eV": {"300 K": [0.5, 0.51, 0.52, 0.74], "600 K": [0.52, 0.52, 0.53, 0.72], "900 K": [0.53, 0.53, 0.55, 0.7]}, "conductivity_mass_in_electron_masses": {"300 K": [0.37, 0.37, 0.39, 0.57], "600 K": [0.4, 0.4, 0.42, 0.57], "900 K": [0.45, 0.45, 0.46, 0.59]}, "seebeck_mass_in_electron_masses": {"300 K": [0.4, 0.4, 0.41, 1.0], "600 K": [0.44, 0.44, 0.46, 1.0], "900 K": [0.57, 0.57, 0.6, 1.0]}, "highest_power_factor_over_relaxation_time_1e10_W_per_m_K2_s": {"300 K": 3.7, "600 K": 8.7, "900 K": 11}, "doping_at_that_power_factor_per_cm3": {"300 K": 1e+21, "600 K": 1e+21, "900 K": 1e+21}, "seebeck_coefficient_at_that_power_factor_microvolt_per_K": {"300 K": 27, "600 K": 40, "900 K": 43}, "overlap_of_these_bands_eV": 0.68}, "structure": {"cell": {"a": 7.523, "c": 4.666}, "sites": [["Y", "3f", 0.4341, 0, 0], ["Mg", "3g", 0.7587, 0, 0.5], ["In", "1a", 0, 0, 0], ["In", "2d", "1/3", "2/3", 0.5]], "relaxed_in": "r²SCAN", "starting_structure": "a calculated one from the Materials Project"}, "ground_state": {"method": "r²SCAN", "program": "dft", "energy_above_hull_meV_per_atom": 0, "magnetic_order": "none"}, "notes_on_the_results": {"notes": ["The undoped crystal's own electrons and holes change the coefficient by 10 μV/K or more up to 10²⁰ per cm³ at 300 K, up to 10²¹ at 600 K and up to 10²¹ at 900 K, and the second set's often at heavier doping and lower temperature too. Those values, of which some even have their sign reversed, hang on the overlap, and on giving electrons and holes the same relaxation time. r²SCAN can close a real gap. HSE06 gives these bands no gap.", "The bands have an overlap of 0.68 eV, against an overlap of 0.69 eV without spin–orbit coupling. A narrow gap or an overlap can change much with the method, and these results with it.", "Within 0.3 eV of their top, the valence bands have maxima at Γ (one valley) and at Γ (one valley, 0.09 eV lower).", "If the real crystal has a gap, even HSE06 may leave it too narrow or closed, since the structure was relaxed without one, which can move the bonds that set it.", "The undoped values hang on the overlap, and the coefficient above all on the assumption that electrons and holes have the same relaxation time. At 300, 600 and 900 K the two sets disagree even in its sign, so the bands alone don't settle it.", "The highest power factor is sought among the dopings of 10¹⁷ to 10²¹ per cm³ that give the coefficient the carriers' own sign, and leave the Fermi level within 0.5 eV of the overlap. At 300, 600 and 900 K it is still rising at one of those limits. At 300, 600 and 900 K its coefficient is under 100 μV/K in size, so the carriers' own conduction of heat would leave a poor thermoelectric."]}, "run_times": {"this_property": ["r²SCAN+SOC single point with band energies, 4 runs (9 atoms, 324 k-points): from 20 s (bands at 25 k-points) to 90 s (bands at 249 k-points) on 16 vCPUs (AMD EPYC), summing to 3.8 min.", "BoltzTraP2, band interpolation and Boltzmann transport (9 atoms, 26 bands, 624 irreducible k-points): 26 s on 4 vCPUs (Intel Xeon).", "BoltzTraP2, band interpolation and search for valleys (9 atoms, 26 bands, 624 irreducible k-points): 17 s on 4 vCPUs (Intel Xeon).", "Together these used 63 vCPU-minutes."]}}